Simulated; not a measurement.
{"formula": "Rb2Au2PaTe4", "space_group": "C2/m", "property": "magnetic ground state among collinear orders", "method": {"name": "r²SCAN+rVV10", "program": "dft", "known_error": "On compounds of Ce, Yb and the actinides in our tests, it told rightly whether a magnet has a net moment or is an antiferromagnet in 29 of 41, and gave moments to 30 of 43 that have no magnetic order. Its competing phases and elements may have used any of our builds. Put on one zero, their energies agreed within 0.13 meV per atom in nine of ten, but about one magnetic run in fifty ended in another state."}, "notes": ["The moments are spins alone, and a site's is that within a sphere whose radius is about 0.4 of its atom's shortest bond.", "Few compounds of Pa have been made, so a missing competing phase is likelier than usual.", "A partly filled 5f shell has several states in r²SCAN, and a calculation can end in one that is up to 0.1 eV per atom above the lowest, with another gap and another ranking of the magnetic orders.", "The moments on protactinium are the spins alone, without the orbital moment, which opposes the spin and is usually as large or larger. The real moments on protactinium, and their order, may be quite different, or they may vanish.", "Spin–orbit coupling, which is left out, splits the 5f bands of protactinium, and may change the band gap markedly.", "With moments on an open 5f shell, the gap in r²SCAN+rVV10 was typically one to two thirds of HSE06's in our tests, both without spin–orbit coupling, which may narrow them."], "caution": "Some of these results are doubtful; see the notes after them.", "values": {"magnetic_order": "antiferromagnetic", "kind_of_order_is_decided_in_this_method": false, "net_moment_μB_per_formula_unit": 0.0, "site_moments_μB": {"Pa": [1.03, -1.03]}, "list_of_orders": [{"order": "the ground state's order (spins opposed in none of the Pa–Pa pairs at 4.59 Å, all at 8.17 Å and none at 9.20 Å)", "energy_meV_per_magnetic_atom": -103}, {"order": "spins opposed in all of the Pa–Pa pairs at 4.59 Å, none at 8.17 Å and half at 9.20 Å", "energy_meV_per_magnetic_atom": -5.3}, {"order": "spins opposed in all of the Pa–Pa pairs at 4.59 Å, all at 8.17 Å and half at 9.20 Å", "energy_meV_per_magnetic_atom": -5.0}, {"order": "spins opposed in none of the Pa–Pa pairs at 4.59 Å, all at 8.17 Å and all at 9.20 Å", "energy_meV_per_magnetic_atom": -1.2}, {"order": "parallel spins", "energy_meV_per_magnetic_atom": 0}]}, "structure": {"cell": {"a": 17.81, "b": 4.586, "c": 8.172, "beta": 112.03}, "sites": [["Rb", "4i", 0.1422, 0, 0.5966], ["Au", "4i", 0.3682, 0, 0.78], ["Pa", "2a", 0, 0, 0], ["Te", "4i", 0.1936, 0, 0.1526], ["Te", "4i", 0.4841, 0, 0.2472]], "relaxed_in": "r²SCAN+rVV10", "starting_structure": "a calculated one from the Alexandria database"}, "ground_state": {"method": "r²SCAN+rVV10", "program": "dft", "energy_above_hull_meV_per_atom": 23}, "notes_on_the_results": {"notes": ["By their coarse meshes of k-points, the list's energies can be several meV off.", "The magnetic order is undecided, since the lowest states are too close to rank with confidence. One of them has a net moment of 1.0 μB per formula unit, and the values are for another. Spins are parallel out to 4.59 Å, and opposed in all of the Pa–Pa pairs at 8.17 Å and in none at 9.17 Å. The spins form alternating (001) layers, 7.6 Å apart.", "This is the lowest state found from seven collinear starts. The list's distances and energies, per Pa, are from rougher runs with fewer k-points, on the structure relaxed from parallel spins. With the full k-points, and relaxed only where that promised a gain, this state lies 0.8 meV per Pa below parallel spins. Relaxing this order promised next to no gain, so its structure is the one to which the parallel start relaxed. The list leaves out further states, from −0.1 up.", "The list's differences are far larger than the final runs', so its states probably have other fillings of the orbitals, and those differences aren't couplings of the spins.", "Its bands and formation energy have no values with spin–orbit coupling, since the further runs for that didn't find the crystal's gap again, even without the coupling.", "The sizes of their spin moments in μB with the coupling, and in brackets without it, are: Pa 0.84 (0.99)."]}}